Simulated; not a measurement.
{"formula": "TiNb2In", "space_group": "P4/mmm", "property": "Bader charges", "method": {"name": "r²SCAN, with Bader's analysis of the density", "program": "our DFT code", "known_error": "In our tests on over 100 crystals, our DFT code's and VASP's mean charges of an element differed by 0.01 e in the median, and by about 0.3 e at most, in perchlorates, where our DFT code's match a calculation with all the electrons."}, "notes": ["A Bader charge is not an oxidation state: in a salt it's usually smaller, and in an alloy it also counts how the atoms share the space.", "Our own script averages the atoms' charges, and gives any maximum of the density on a bond between two like atoms of a non-metal or metalloid to those atoms.", "Electrons between the atoms, as in an electride, count as an atom's unless the density has a maximum there."], "structure": {"cell": {"a": 4.001, "c": 4.58}, "sites": [["Ti", "1a", 0, 0, 0], ["Nb", "2e", 0, 0.5, 0.5], ["In", "1c", 0.5, 0.5, 0]], "relaxed_in": "r²SCAN", "starting_structure": "a calculated one from the Alexandria database"}, "values": {"mean_charges_e": {"Ti": 1.03, "Nb": -0.01, "In": -1.0}, "mean_basin_volumes_Å3": {"Ti": 12.1, "Nb": 19.3, "In": 22.6}}, "ground_state": {"method": "r²SCAN", "program": "our DFT code", "energy_above_hull_meV_per_atom": 27, "magnetic_order": "none"}, "run_times": {"this_property": ["Our DFT code, r²SCAN single point with Bader charges (4 atoms, 2,880 k-points): 22 s on 4 vCPUs (AMD EPYC)."]}}